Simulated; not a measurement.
{"formula": "LaAgGa5", "space_group": "P4/mmm", "property": "electric field gradients and quadrupole couplings", "method": {"name": "r²SCAN", "program": "dft", "known_error": "In our tests on 74 crystals, 83 quadrupole couplings of various elements lay typically 10% from the measured ones, and within 25% four times in five, though small ones can be far off."}, "notes": ["The gradients are for atoms at rest. Vzz is the tensor's principal value of largest size. A coupling is the size of eQVzz/h, for the isotope's tabulated quadrupole moment Q (Stone, IAEA, INDC(NDS)-0833, 2021). A site's number counts its element's sites in the structure's order."], "caution": "Some of these results are doubtful; see the notes after them.", "values": {"sites": {"La": {"Vzz_1e21_V_per_m2": null}, "Ag": {"Vzz_1e21_V_per_m2": -1.06, "asymmetry": 0.0}, "Ga1": {"Vzz_1e21_V_per_m2": 5.04, "asymmetry": 0.0, "Vzz_axis": "along c", "isotope": "69Ga", "quadrupole_coupling_size_MHz": 20.8, "highest_NQR_line_MHz": 10.4}, "Ga2": {"Vzz_1e21_V_per_m2": 9.08, "asymmetry": 0.01, "Vzz_axis": "at right angles to c", "isotope": "69Ga", "quadrupole_coupling_size_MHz": 37.5, "highest_NQR_line_MHz": 18.8}}}, "structure": {"cell": {"a": 4.543, "c": 7.038}, "sites": [["La", "1a", 0, 0, 0], ["Ag", "1b", 0, 0, 0.5], ["Ga", "1c", 0.5, 0.5, 0], ["Ga", "4i", 0, 0.5, 0.3002]], "relaxed_in": "r²SCAN", "starting_structure": "a guess, made by putting other elements into a known structure and scaling its cell"}, "ground_state": {"method": "r²SCAN", "program": "dft", "energy_above_hull_meV_per_atom": 167, "magnetic_order": "none"}, "notes_on_the_results": {"notes": ["In 10²¹ V/m², Vzz comes out as −0.25 (asymmetry 0.00) at La. That isn't given as a value, since it changes much with the k-points.", "By Löwdin's projections, Ga1's p orbital along the axis of Vzz holds 0.58 electrons, and the two across it 0.67 each on average; Ga2's p orbital along the axis of Vzz holds 0.50 electrons, and the two across it 0.73 each on average. These counts move charge from anions to cations, so they compare only between sites with like neighbours, and to about 0.03 electron. In our tests such counts followed large changes of a gradient, but not always those of about 10%.", "At Ag, a coarser mesh of k-points may change the gradient by up to a quarter, or by 0.04 × 10²¹ V/m² where it is small."]}, "run_times": {"this_property": ["r²SCAN single point with electric field gradients (7 atoms, 2,592 k-points): 11 s on 16 vCPUs (AMD EPYC).", "r²SCAN single point with electric field gradients (7 atoms, 1,200 k-points): 19 s on 4 vCPUs (AMD EPYC).", "r²SCAN single point (7 atoms, 640 k-points): 16 s on 4 vCPUs (AMD EPYC).", "Together these used 5.3 vCPU-minutes."]}}